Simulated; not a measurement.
{"formula": "RbBeInCl4", "space_group": "P2_1/m", "property": "electric field gradients and quadrupole couplings", "method": {"name": "r²SCAN+rVV10", "program": "dft", "known_error": "In our tests on 74 crystals, 83 quadrupole couplings of various elements lay typically 10% from the measured ones, and within 25% four times in five, though small ones can be far off."}, "notes": ["The gradients are for atoms at rest. Vzz is the tensor's principal value of largest size. A coupling is the size of eQVzz/h, for the isotope's tabulated quadrupole moment Q (Stone, IAEA, INDC(NDS)-0833, 2021). A site's number counts its element's sites in the structure's order.", "Spin–orbit coupling is left out, which can move the gradients at and beside In. In our tests it moved some heavy elements' by next to nothing, and Bi's in Bi₂Se₃ by over half.", "The remaining notes are on the crystal's structure and ground state.", "The gap of a halide in r²SCAN+rVV10 is typically 25 to 35% too narrow, by our tests."], "structure": {"cell": {"a": 6.557, "b": 6.725, "c": 8.986, "beta": 108.33}, "sites": [["Rb", "2e", 0.2124, 0.25, 0.0271], ["Be", "2e", 0.8295, 0.25, 0.2344], ["In", "2e", 0.3042, 0.25, 0.5766], ["Cl", "2e", 0.6076, 0.25, 0.3466], ["Cl", "2e", 0.6927, 0.25, -0.0033], ["Cl", "4f", -0.0256, 0.5091, 0.7027]], "relaxed_in": "r²SCAN+rVV10", "starting_structure": "a calculated one from the Alexandria database"}, "values": {"sites": {"Rb": {"Vzz_1e21_V_per_m2": -2.56, "asymmetry": 0.24, "isotope": "87Rb", "quadrupole_coupling_size_MHz": 8.27, "highest_NQR_line_MHz": 4.18}, "Be": {"Vzz_1e21_V_per_m2": -0.048, "asymmetry": 0.56, "isotope": "9Be", "quadrupole_coupling_size_MHz": 0.062, "highest_NQR_line_MHz": 0.032}, "In": {"Vzz_1e21_V_per_m2": 1.91, "asymmetry": 0.79, "isotope": "115In", "quadrupole_coupling_size_MHz": 35.7, "highest_NQR_line_MHz": 5.64}, "Cl1": {"Vzz_1e21_V_per_m2": 9.08, "asymmetry": 0.38, "Vzz_axis": "towards a neighbouring Be", "isotope": "35Cl", "quadrupole_coupling_size_MHz": 17.9, "highest_NQR_line_MHz": 9.18}, "Cl2": {"Vzz_1e21_V_per_m2": 8.05, "asymmetry": 0.04, "Vzz_axis": "towards a neighbouring Be", "isotope": "35Cl", "quadrupole_coupling_size_MHz": 15.9, "highest_NQR_line_MHz": 7.95}, "Cl3": {"Vzz_1e21_V_per_m2": 5.61, "asymmetry": 0.42, "Vzz_axis": "towards a neighbouring Be", "isotope": "35Cl", "quadrupole_coupling_size_MHz": 11.1, "highest_NQR_line_MHz": 5.7}}}, "ground_state": {"method": "r²SCAN+rVV10", "program": "dft", "energy_above_hull_meV_per_atom": 8, "magnetic_order": "none"}, "notes_on_the_results": {"notes": ["By Löwdin's projections, Cl1's p orbital along the axis of Vzz holds 1.69 electrons, and the two across it 1.88 each on average; Cl2's p orbital along the axis of Vzz holds 1.72 electrons, and the two across it 1.91 each on average; Cl3's p orbital along the axis of Vzz holds 1.72 electrons, and the two across it 1.86 each on average. These counts move charge from anions to cations, so they compare only between sites with like neighbours, and to about 0.03 electron. In our tests an imbalance of under 0.2 electron followed the gradient poorly."]}, "run_times": {"this_property": ["r²SCAN+rVV10 single point with electric field gradients (14 atoms, 96 k-points): 10 s on 16 vCPUs (AMD EPYC).", "r²SCAN+rVV10 single point (14 atoms, 96 k-points): 13 s on 16 vCPUs (AMD EPYC).", "Together these used 6.1 vCPU-minutes."]}}